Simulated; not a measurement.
{"formula": "Ba3NpF10", "space_group": "Cmcm", "property": "orbital make-up of the electronic states", "method": {"name": "r²SCAN+U (U = 1 eV on Np), with Löwdin's projections of the states", "program": "dft", "known_error": "We haven't tested it with a U on an f shell, and without a U another choice of orbitals often changes a share by 10 to 60% of itself, and typically moves a centre by 0.1 eV, or by 0.3 for an early metal's d and 0.7 for a metal's p."}, "notes": ["The DFT code projects the states on free atoms' orbitals, made orthogonal by Löwdin's method, and our own script averages over energy, so counts and shares are approximate.", "A shell's centre is the mean energy of the middle 80% of its filled states, over all its element's atoms, and its marks are the means around their 10% and 90% points. Its count includes its share of the bonds, so a formally empty shell has one too.", "What a shell has below the lowest energy that is counted, as in the 2s bands of N, O and F, is left out, so its count can be short.", "Energies are from the valence-band top, and states are counted down to −12 eV, or −17 for Ba 5p. A shell may have gaps between its marks, so its centre is a mean and needn't be a level. Weight in a distant band can pull a mark far out, and the centre too.", "The U lowers the filled states of the shell that it acts on and raises the empty ones, so these figures depend on its size.", "In reality the 5f states of Np are much changed by spin–orbit coupling and by correlation, which are left out, so their figures are only a rough guide.", "The shares of the highest filled and the lowest empty state are means over any states that are degenerate with them. Those within 0.3 eV can differ, since a flatter band nearby can outweigh that state.", "The rest of the states lies in shells that aren't named, such as most elements' outer s, or in no orbital, as between the atoms. Most metals' empty p shells aren't projected on, so their neighbours' counts and shares take in part of that weight.", "The empty d shell of Ba is projected on for the shares, and not for the counts.", "The d shells of Ba and Np are wide enough to take in part of the neighbours' states, so their weight in the filled states can be too high.", "These states are calculated without spin–orbit coupling, which would split Ba 5p.", "The remaining notes are on the crystal's structure and ground state.", "The ground state's moments on neptunium are the spins alone, without the orbital moments that spin–orbit coupling brings. The real moments on neptunium, and their order, may be quite different, or they may vanish.", "r²SCAN+U can choose the wrong magnetic order, or give one to a crystal that really has none."], "caution": "The crystal's structure or ground state is in some doubt; see the notes after the results.", "structure": {"cell": {"a": 11.146, "b": 13.416, "c": 6.28}, "sites": [["Ba", "4c", 0, 0.1092, 0.25], ["Ba", "8g", 0.2164, 0.3898, 0.25], ["Np", "4c", 0, 0.6803, 0.25], ["F", "8e", 0.1361, 0, 0], ["F", "8f", 0, 0.4003, 0.0538], ["F", "8g", 0.1704, 0.5893, 0.25], ["F", "16h", 0.1236, 0.227, 0.5286]], "relaxed_in": "r²SCAN+U (U = 1 eV on Np)", "starting_structure": "a guess, made by putting other elements into another crystal's structure, and relaxing or resizing it with learned potentials"}, "values": {"filled_shells": {"Ba 5p": {"electrons_per_atom": 5.9, "centre_eV": -10.41, "lower_mark_eV": -10.6, "upper_mark_eV": -9.2}, "Np 6d": {"electrons_per_atom": 1.2, "centre_eV": -4.36, "lower_mark_eV": -5.3, "upper_mark_eV": -3.6}, "Np 5f": {"electrons_per_atom": 3.6, "centre_eV": -0.77, "lower_mark_eV": -3.7, "upper_mark_eV": 0.0}, "F 2p": {"electrons_per_atom": 5.7, "centre_eV": -3.18, "lower_mark_eV": -4.4, "upper_mark_eV": -2.3}}, "shares_within_0.3_eV_of_the_valence_band_top_percent": {"Np 5f": 86, "F 2p": 13, "the rest": 1}, "shares_within_0.3_eV_of_the_conduction_band_bottom_percent": {"Np 5f": 91, "F 2p": 6, "Np 6d": 1, "the rest": 1}, "shares_of_the_highest_filled_state_percent": {"Np 5f": 82, "F 2p": 17, "the rest": 1}, "shares_of_the_lowest_empty_state_percent": {"Np 5f": 90, "F 2p": 7, "Np 6d": 2, "Ba 5d": 1, "the rest": 1}, "other_spins_edge_below_the_valence_band_top_eV": 2.09, "other_spins_edge_above_the_conduction_band_bottom_eV": 0.84, "top_and_bottom_have_opposite_spins": false}, "ground_state": {"method": "r²SCAN+U", "program": "dft", "energy_above_hull_meV_per_atom": 0, "magnetic_order": "ferromagnetic", "kind_of_order_is_decided_in_this_method": false}, "notes_on_the_results": {"notes": ["The highest energy at which Ba 5p holds most of the states is −10.08 eV, and the next band begins 5.20 eV above that.", "The remaining notes are on the crystal's structure and ground state.", "The magnetic order is undecided, since the lowest states are too close to rank with confidence.", "The electrons with a U may settle in several states, and this is the lowest that a search found in this cell."]}, "run_times": {"this_property": ["r²SCAN+U single point with density of states, 2 runs (28 atoms, 36 k-points, 441-point k-mesh for the density of states, spin-polarised): 91 s to 4.0 min each on 16 vCPUs (Intel Xeon).", "Of these, the runs added for the analysis of the shells (methods run: r²SCAN+U) used 24 vCPU-minutes.", "Of these, the runs added for the analysis of the band edges (methods run: r²SCAN+U) used 64 vCPU-minutes.", "A calculation may also rest on runs that weren't added for it."]}}